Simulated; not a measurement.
{"property": "binding of a point defect to a dislocation", "host": "GaAs", "host_structure": "zinc-blende", "dislocation": "Frank partial of vacancy type", "burgers_vector": "1/3⟨111⟩, 3.27 Å long", "line": "⟨110⟩", "fault_plane": "{111}", "core": "As core", "form": "a bonding that the learned potential proposed, split or spread over 10 Å", "defect": "interstitial Zn", "series": ["Interstitials at the Frank partial of vacancy type (As core) in GaAs, by defect", "Interstitial Zn at the dislocations of GaAs, by dislocation"], "definition": "The defect's energy in the perfect crystal less that at its best place found at the core, each over the same cell without it, so that a positive value means attraction. The defect is defined by the atoms added and removed, and may take any shape. The main value has the Fermi level 58% of the way up each method's own gap, which is about as near to the middle as the clean cores stay neutral in both r²SCAN and HSE06, and on each side the charge that HSE06 makes stable there, among those found. The cores' own bands keep their filling.", "cell": "A periodic cell of 616 atoms, 16.0 Å long along the line, has two straight dislocations of opposite sign, joined by a ribbon of intrinsic stacking fault. Each lies 18 Å from the nearest other, and the cell was strained to cancel its mean stress, except along the line. The two cores are chemically unlike, and can carry opposite charges, which shifts each one's electrostatic potential. One dislocation takes the defect.", "method": "Plane-wave PAW DFT in our DFT code, at 0 K, with no vibrations or spin–orbit coupling. Every run has a cutoff of 330 eV (the middle of its fade, and below the program's default for many elements), with our DFT code's larger frozen core for As, and Gaussian smearing of 0.01 eV. r²SCAN relaxed the structures, at its own lattice. The values in HSE06 and a dielectric-dependent r²SCAN hybrid (8.6% exact exchange, which is 1/ε∞ in r²SCAN) are single points on those. Each supercell's energy follows our DFT code's search for lower electronic states, magnetic ones included. The reference is a perfect supercell of 576 atoms with the same length along the line. Forces are under 0.02 eV/Å, at the k-point (¼, ¼, ¼). Charged cells have Kumagai and Oba's correction, with r²SCAN's static permittivity (a mean of 13.7), and the two cells are aligned by the potential at the atoms farthest from the cores. A charge counts only where our own test finds its carriers bound to the defect, and not spread through the cell or along a core. A carrier that only a hybrid's own relaxation would trap is missed.", "search": "At the core the learned potential PET-MAD made 96 relaxations, from unlike hollows and other places and from random leaps. At each charge of the main search another learned potential relaxed 76 starts. In 256 more in all, the interstitial had changed places with a near atom. DFT relaxed 43 structures: the lowest of those, and at other charges its own lowest and some with a bond opened, and some in or beside the form in which the clean core traps a pair of carriers. The perfect crystal was searched likewise, with 11 in DFT.", "known_errors": "This kind of calculation missed its small check against measurements. In Si, r²SCAN binds neutral O 44% and neutral B 90% more strongly than measured, and neutral Au 53% more weakly, though measurements average over sites. A weaker check of sites, mostly against images of nitride alloys, passed with 9 of 10: in eight cases in GaN, AlN and diamond (four from one experiment) r²SCAN puts the solute on the observed side of the core, as its size alone would, and in GaN it picks the dislocation that gathers more Al, but not the one that gathers more Mg. Binding energies in other hosts, and the charge levels, are unchecked. In 15 repeats, a cell with 1.8 times the atoms changed r²SCAN's binding by 0.025 eV (3%) on average, and by up to 0.08 eV (20%) for a charged dopant in GaAs. In 5, a longer line changed it by 0.016 eV (1%) on average. In 29 random cases, two searches from different seeds, one twice as wide and neither with exchanges of atoms, gave main values within 0.05 eV in 25. For a vacancy and an interstitial in SiC they differed by 0.6 and 0.7 eV (19 and 66%). In 6 cases the energy at some charge differed by over 0.1 eV, so the other charges and the levels are less sure. On 67 bindings in 14 semiconductors, r²SCAN in VASP differed by 0.024 eV (2%) on average, and at most by 0.18 eV (43%), for Cu in InP. That leaves out five in which VASP ended in another spin state, and those in which it gave no value. In 58 tests of r²SCAN, PBEsol and RPBE on small cells, these settings gave forces within 0.5% of those at 600 eV with the default cores.", "doubts": ["Some of these results are doubtful; see the notes after them."], "charge": {"at_the_core": 0, "in_the_perfect_crystal": 0}, "binding_energy_eV": {"r²SCAN": 2.48, "HSE06": 2.52, "dielectric-dependent r²SCAN hybrid": 2.6}, "agreement": "All find attraction. They span 0.12 eV, or 5% of their mean size.", "by_charge": {"+2": {"r²SCAN at the core": "2 As at 2.32–2.33 Å, 0.0 μB", "r²SCAN in the perfect crystal": "4 As + 6 Ga at 2.51–2.94 Å, 0.0 μB", "binding_eV": {"r²SCAN": 2.39, "HSE06": 2.44}}, "+1": {"r²SCAN at the core": "2 As at 2.32–2.33 Å, 1.0 μB", "r²SCAN in the perfect crystal": "4 As + 6 Ga at 2.52–2.93 Å, 1.0 μB", "binding_eV": {"r²SCAN": 2.57}}, "0": {"r²SCAN at the core": "2 As at 2.32–2.33 Å, 0.0 μB", "r²SCAN in the perfect crystal": "4 As + 1 Ga at 2.34–2.58 Å, 0.0 μB", "binding_eV": {"r²SCAN": 2.48, "HSE06": 2.52}}, "−1": {"r²SCAN at the core": "4 As + 1 Ga at 2.43–2.78 Å, 1.0 μB, but not stable while the clean core is neutral, so the core itself may hold these carriers", "r²SCAN in the perfect crystal": "not calculated"}, "−2": {"r²SCAN at the core": "4 As at 2.42–2.51 Å, 0.0 μB, but not stable while the clean core is neutral, so the core itself may hold these carriers", "r²SCAN in the perfect crystal": "leaves electrons in a band"}}, "charge_levels": {"about": "Transitions between the charges that count, in eV above the perfect crystal's valence edge, so with no shallow, hydrogen-like ones. HSE06 has only the charges that r²SCAN makes stable, or nearly so, in or near its gap, at the core or in the crystal. The core's are given only within the window in which the clean core stays neutral, as judged by the clean array's bands and by opening or forming a bond to trap two carriers, with like trials of one. Here it's narrowed by a deeper trap, which separate runs found by relaxing a guest's charged form without the guest.", "r²SCAN": {"crystal's_gap": 0.96, "in_the_perfect_crystal": {"+2/0": 0.55}, "window": [0.5, 0.77], "at_the_core": "none found", "binding_eV_with_the_Fermi_level_at_the_window's_ends": [2.39, 2.48]}, "HSE06": {"crystal's_gap": 1.36, "in_the_perfect_crystal": {"+2/0": 0.78}, "window": [0.74, 1.06], "at_the_core": "none found", "binding_eV_with_the_Fermi_level_at_the_window's_ends": [2.44, 2.52]}}, "by_place": {"about": "r²SCAN's binding at each unlike place that it relaxed, with the charge +2 there and in the perfect crystal. It leaves out 1 where the defect didn't hold that charge or the other dislocation changed, which may be lower.", "columns": ["x from the core's middle (Å)", "y", "the clean site's volume (% over the crystal's)", "nearest atoms", "binding (eV)"], "rows": [[-1.0, -4.0, 7.5, "2 As at 2.32–2.33 Å", 2.39], [-1.0, -3.9, 9.7, "2 As at 2.32–2.34 Å", 1.94], [0.8, -2.5, 5.3, "4 As + 1 Ga at 2.43–2.97 Å", 1.84], [-1.1, 5.7, 0.0, "2 As + 1 Ga at 2.26–2.62 Å", 1.73], [-0.7, -0.3, 9.3, "3 As + 1 Ga at 2.37–2.66 Å", 1.66], [-0.4, 2.4, 3.6, "3 As + 1 Ga at 2.30–2.58 Å", 1.62], [-0.5, 3.0, 3.4, "3 As + 1 Ga at 2.34–2.61 Å", 1.56], [1.7, -1.1, 2.4, "4 As + 3 Ga at 2.44–3.04 Å", 1.52], [1.0, -0.8, 3.1, "2 As at 2.29 Å", 1.45]]}, "structures_in_r²SCAN": {"about": "Of the main states. Atoms are given in Å from the guest, with z along the line, and at the core y normal to {111}. The crystal's nearest neighbours are 2.45 Å apart. An interstitial's clean site is the six nearest atoms of the clean cell. A Löwdin charge depends on its basis, and suits only a comparison of the two places.", "clean_core": {"period_ang": 8.02, "in_8.02_ang_of_line": {"rings_of_3_4_5_or_7_atoms": {"5": 7, "7": 7}, "atoms_without_their_four_usual_neighbours": {"As bonded to 1 As and 2 Ga": 1, "As bonded to 1 As and 3 Ga": 5, "As bonded to 3 Ga": 1}}, "shortest_and_longest_bonds_ang": {"Ga–As": [2.4, 2.64], "As–As": [2.52, 2.53]}, "least_and_greatest_bond_angle_deg": [88, 135]}, "at_the_core": {"ang_from_the_core's_middle": 4.1, "side": "away from the extra half-plane (stretched)", "clean_site's_Voronoi_volume_percent_over_the_crystal's": 7.5, "electron's_potential_energy_at_the_clean_site_over_the_far_atoms'_eV": -0.21, "nearest_atoms": "2 As at 2.32–2.33 Å", "host_atoms_that_moved_over_0.3_bonds": 7, "Lowdin_charge_e": 1.18, "moment_added_to_the_cell_muB": 0.0, "atoms": ["Zn 0.00 0.00 0.00", "As -0.04 0.00 2.32", "As -0.08 -0.05 -2.33", "Ga 2.32 0.49 -2.05", "Ga -0.14 -2.50 -1.97", "Ga -2.19 1.36 -1.98", "Ga -0.13 -2.47 2.14", "Ga 2.35 0.60 2.26", "Ga -2.11 1.44 2.13", "As 3.32 -0.30 0.11", "As -3.34 0.56 0.10", "As 0.95 -3.38 0.10", "Ga -3.52 -1.98 0.10", "Ga 3.30 -2.77 0.11", "As -2.51 -3.02 -1.91"]}, "in_the_perfect_crystal": {"nearest_atoms": "4 As + 1 Ga at 2.34–2.58 Å", "host_atoms_that_moved_over_0.3_bonds": 1, "Lowdin_charge_e": 1.26, "moment_added_to_the_cell_muB": 0.0, "relaxation_volume_from_the_cell's_pressure_ang3": 17.8, "atoms": ["Zn 0.00 0.00 0.00", "As 1.11 -0.78 1.91", "Ga -1.18 0.84 -2.03", "As 1.07 -0.75 -2.22", "As -2.46 -0.75 -0.19", "As -0.11 2.57 -0.19", "Ga -0.12 0.08 3.82", "Ga 1.05 -3.21 1.81", "Ga 3.38 0.08 1.81", "Ga 1.04 -3.20 -2.23", "Ga 3.36 0.09 -2.23", "Ga -2.45 -3.20 -0.22", "Ga 2.20 3.38 -0.22", "Ga -3.62 0.09 1.79", "Ga -1.29 3.38 1.79", "Ga -0.07 0.05 -4.32", "Ga -1.29 3.49 -2.23", "Ga -3.72 0.05 -2.23"]}}, "notes_on_the_results": {"doubts": ["With the guest taken out again, the dislocation relaxed up to 0.12 eV below the clean cell in r²SCAN. In every method such a fall is taken off the binding of each state whose core has changed in that way, which for the main one is 0.11 eV in r²SCAN, 0.07 eV in HSE06 and 0.12 eV in the dielectric-dependent r²SCAN hybrid. A state that is only about halfway there is unsure by the whole fall, and a level includes any difference between its two charges' falls.", "Atoms over two bonds from the defect moved by up to 1.3 Å, so the core has shifted or been rebuilt, and the value holds for one defect in each 16 Å of line."]}, "run_times": ["r²SCAN relaxation of the host alone in the dipole's cell, with a search for lower electronic states, in our DFT code (616 atoms): 56 s on one H200.", "a search of a defect's sites and shapes, with the learned potential PET-MAD, 2 runs (576 to 616 atoms): 295 to 344 s each on 16 vCPUs (AMD EPYC, Intel Xeon).", "r²SCAN relaxation of the defect in the dipole's cell, with a search for lower electronic states, in our DFT code, 43 runs (617 atoms): 55 to 159 s each on one H100.", "relaxations with a learned potential, and not DFT, 15 runs (577 to 617 atoms): 4 to 27 s each on one shared H100.", "r²SCAN relaxation of the host after the guest has left, in the dipole's cell, with a search for lower electronic states, in our DFT code, 9 runs (616 atoms): 60 to 168 s each on one H100.", "HSE06 single point of the defect in the dipole's cell, with a search for lower electronic states, in our DFT code, 4 runs (617 atoms): 122 to 148 s each on one H100.", "HSE06 single point of the host alone in the dipole's cell, with a search for lower electronic states, in our DFT code (616 atoms): 108 s on one H200.", "HSE06 single point of the host after the guest has left, in the dipole's cell, with a search for lower electronic states, in our DFT code, 2 runs (616 atoms): 112 to 117 s each on one H100.", "r²SCAN relaxation of carriers that the clean core traps, in the dipole's cell, with a search for lower electronic states, in our DFT code, 2 runs (616 atoms): 76 to 83 s each on one H200.", "HSE06 single point of carriers that the clean core traps, in the dipole's cell, with a search for lower electronic states, in our DFT code (616 atoms): 102 s on one H200.", "r²SCAN relaxation of carriers that the clean core traps, in the dipole's cell, with a search for lower electronic states, in our DFT code, 6 runs (616 atoms): 65 to 167 s each on one H100.", "HSE06 single point of carriers that the clean core traps, in the dipole's cell, with a search for lower electronic states, in our DFT code, 2 runs (616 atoms): 119 to 142 s each on one H100.", "dielectric-dependent r²SCAN hybrid single point of the defect in the dipole's cell, with a search for lower electronic states, in our DFT code (617 atoms): 149 s on one H100.", "dielectric-dependent r²SCAN hybrid single point of the host alone in the dipole's cell, with a search for lower electronic states, in our DFT code (616 atoms): 134 s on one H200.", "dielectric-dependent r²SCAN hybrid single point of the host after the guest has left, in the dipole's cell, with a search for lower electronic states, in our DFT code (616 atoms): 151 s on one H100.", "r²SCAN relaxation of the host alone in the perfect supercell, with a search for lower electronic states, in our DFT code (576 atoms): 41 s on one H100.", "r²SCAN relaxation of the defect in the perfect supercell, with a search for lower electronic states, in our DFT code, 11 runs (577 atoms): 45 to 229 s each on one H100.", "HSE06 single point of the defect in the perfect supercell, with a search for lower electronic states, in our DFT code, 2 runs (577 atoms): 98 to 100 s each on one H100.", "HSE06 single point of the host alone in the perfect supercell, with a search for lower electronic states, in our DFT code (576 atoms): 87 s on one H200.", "dielectric-dependent r²SCAN hybrid single point of the defect in the perfect supercell, with a search for lower electronic states, in our DFT code (577 atoms): 123 s on one H100.", "dielectric-dependent r²SCAN hybrid single point of the host alone in the perfect supercell, with a search for lower electronic states, in our DFT code (576 atoms): 114 s on one H200."]}